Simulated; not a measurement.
{"formula": "Mn5Si3", "space_group": "Cmmm", "property": "magnetic ground state among collinear orders", "method": {"name": "r²SCAN", "program": "dft", "known_error": "On metals of V to Ni other than oxides and halides in our tests, it told rightly whether a magnet has a net moment or is an antiferromagnet in 82 of 96, made strong magnets' net moments 14% too large on average, and gave moments to 13 of 22 that have no magnetic order. Its competing phases and elements may have used any of our builds. Put on one zero, their energies agreed within 0.13 meV per atom in nine of ten, but about one magnetic run in fifty ended in another state."}, "notes": ["The moments are spins alone, and a site's is that within a sphere whose radius is about 0.4 of its atom's shortest bond.", "A label such as Mn1 counts that element's sites, in the structure's order.", "Plain r²SCAN's moments in the antiferromagnetic metals that we tested were about right where the measured ones are large, but 1 to 2 μB too high where those are about 2 μB or less. Plain r²SCAN also gives moments, small or large, to many metals that have no magnetic order."], "caution": "Some of these results are doubtful; see the notes after them.", "structure": {"cell": {"a": 6.989, "b": 7.513, "c": 3.664}, "sites": [["Mn", "2a", 0, 0, 0], ["Mn", "4e", 0.25, 0.25, 0], ["Mn", "4h", 0.2793, 0, 0.5], ["Si", "2b", 0.5, 0, 0], ["Si", "4j", 0, 0.2267, 0.5]], "relaxed_in": "r²SCAN", "starting_structure": "a calculated one from the Alexandria database"}, "values": {"magnetic_order": "antiferromagnetic", "kind_of_order_is_decided_in_this_method": false, "net_moment_μB_per_formula_unit": 0.0, "site_moments_μB": {"Mn1": [2.92, -2.92], "Mn2": [2.68, -2.68], "Mn3": [2.41, -2.41], "Si2": [0.04, -0.04]}, "list_of_orders": [{"order": "the ground state's order (spins opposed in half of the Mn1–Mn2 pairs at 2.57 Å and none of the Mn2–Mn3 pairs at 2.63 Å)", "energy_meV_per_magnetic_atom": -15.4}, {"order": "parallel spins", "energy_meV_per_magnetic_atom": 0}, {"order": "spins opposed in all of the Mn1–Mn2 pairs at 2.57 Å and none of the Mn2–Mn3 pairs at 2.63 Å", "energy_meV_per_magnetic_atom": 9.9}]}, "ground_state": {"method": "r²SCAN", "program": "dft", "energy_above_hull_meV_per_atom": 121}, "notes_on_the_results": {"notes": ["By their coarse meshes of k-points, the list's energies can be several meV off.", "The crystal lies 121 meV per atom above another structure of this formula, a measured one (COD 9016260) in space group P6_3/mcm.", "The magnetic order is undecided, since the lowest states are too close to rank with confidence. One of them has a net moment of 11.0 μB per formula unit, and the values are for another. Spins are opposed in half of the Mn1–Mn2 pairs at 2.57 Å and in none of the Mn2–Mn3 pairs at 2.63 Å. The spins form (100) layers 1.7 Å apart, two up and two down.", "This is the lowest state found from 30 collinear starts. The list's distances and energies, per Mn, are from rougher runs with fewer k-points, on one structure close to the final one. With the two compared states relaxed and with the full k-points, this state lies 2.6 meV per Mn below parallel spins. The list leaves out further states, from +20 up.", "In its magnetic order, a distortion shifts atoms by up to 0.05 Å, which is averaged out in the structure that is given."]}}